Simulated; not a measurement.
{"formula": "MgRuPtGa", "space_group": "F-43m", "property": "relaxed structure and formation energy", "method": {"name": "r²SCAN", "program": "our DFT code", "known_error": "On alloys and other crystals with few anions or none in our tests, it missed measured formation enthalpies by 0.05 eV per atom and volumes by 1.5% on average. Its competing phases and elements may have used any of our builds. Put on one zero, their energies agreed within 0.13 meV per atom in nine of ten, but about one magnetic run in fifty ended in another state."}, "notes": ["A learned potential took the relaxation's first steps, and DFT finished it. No distortion of lower symmetry was looked for, except any that an order of spins or orbitals brings, so the crystal may be unstable against one.", "The values with spin–orbit coupling rest on a further run, with no atom moved. All the others leave it out. In our tests on six compounds, our DFT code and VASP differed by 0.01 eV per atom on average in the coupling's effect on the formation energy.", "The hull is built from a list of measured and predicted phases of these elements, in the same method. Most of those were relaxed by a learned potential and then loosely by DFT, which in a few left the potential's cell as it was.", "In our tests the cohesive energies of 22 transition metals missed by 0.4 eV per atom on average, and a compound carries its elements' errors in proportion.", "The states at the Fermi level are averaged over about 0.1 eV.", "Our list of phases has no other structure of this formula, so none was compared."], "structure": {"cell": {"a": 6.107}, "sites": [["Mg", "4a", 0, 0, 0], ["Ru", "4c", 0.25, 0.25, 0.25], ["Pt", "4d", 0.75, 0.75, 0.75], ["Ga", "4b", 0.5, 0.5, 0.5]], "relaxed_in": "r²SCAN", "before_relaxation": {"source": "a calculated one from the Alexandria database", "space_group": "F-43m", "cell": {"a": 6.168}, "sites": [["Mg", "4a", 0, 0, 0], ["Ru", "4c", 0.25, 0.25, 0.25], ["Pt", "4d", 0.75, 0.75, 0.75], ["Ga", "4b", 0.5, 0.5, 0.5]]}}, "values": {"formation_energy_eV_per_atom": -0.55, "energy_above_hull_meV_per_atom": 71, "cohesive_energy_eV_per_atom": 4.68, "band_gap_eV": 0.0, "states_at_fermi_level_per_eV_per_atom": 0.3, "unenhanced_sommerfeld_coefficient_mJ_per_K2_per_mol_of_atoms": 0.7, "density_g_per_cm3": 11.38, "volume_Å3_per_atom": 14.24, "magnetic_order": "none", "formation_energy_with_spin_orbit_eV_per_atom": -0.534, "band_gap_with_spin_orbit_eV": 0.0, "states_at_fermi_level_with_spin_orbit_per_eV_per_atom": 0.3, "dimensions_of_bonding": 3, "is_polar": false, "nearest_neighbours_Å": {"Mg–Ru": 2.64, "Pt–Ga": 2.64, "Ru–Ga": 2.64}, "neighbours": {"Mg": "4 Ru at 2.64 Å, 4 Pt at 2.64 Å and 6 Ga at 3.05 Å", "Ru": "4 Ga at 2.64 Å, 4 Mg at 2.64 Å and 6 Pt at 3.05 Å", "Pt": "4 Ga at 2.64 Å, 4 Mg at 2.64 Å and 6 Ru at 3.05 Å", "Ga": "4 Ru at 2.64 Å, 4 Pt at 2.64 Å and 6 Mg at 3.05 Å"}, "lowest_mixture_of_other_formulas": [{"formula": "MgPt", "space_group": "P4/mmm", "share_of_atoms": 0.5, "formation_energy_eV_per_atom": -0.912, "structure_is_by_analogy": true}, {"formula": "RuGa2", "space_group": "Fddd", "share_of_atoms": 0.375, "formation_energy_eV_per_atom": -0.439, "structure_is_from": "the Materials Project"}, {"formula": "Ru", "share_of_atoms": 0.125}], "energy_above_that_mixture_meV_per_atom": 71}, "notes_on_the_results": {"notes": ["The formation energy is relative to hcp Mg, hcp Ru, fcc Pt and α-Ga.", "No lower state came from starting with parallel spins."]}, "run_times": {"relaxation_and_ground_state": ["The learned potential PET-MAD, first guess at the structure, which DFT may not use (4 atoms): 10 s on 4 vCPUs (Intel Xeon).", "Our DFT code, r²SCAN single point, 4 runs (4 atoms): from 4 s (8×8×8 k-mesh, light settings) to 7 s (6×6×6 k-mesh, spin-polarised) on 4 vCPUs (Intel Xeon), summing to 23 s.", "Our DFT code, r²SCAN relaxation, 2 runs (4 atoms): 7 s (9×9×9 k-mesh, 2 steps) and 16 s (16×16×16 k-mesh, 4 steps) on 4 vCPUs (Intel Xeon).", "Our DFT code, r²SCAN single point with band energies (4 atoms, 9×9×9 k-mesh, bands at 132 k-points): 8 s on 4 vCPUs (Intel Xeon).", "Our DFT code, r²SCAN single point with density of states (4 atoms, 13×13×13 k-mesh): 9 s on 4 vCPUs (Intel Xeon).", "Our DFT code, r²SCAN+SOC single point with density of states (4 atoms, 13×13×13 k-mesh): 7 s on 16 vCPUs (AMD EPYC).", "Together these used 6.7 vCPU-minutes."]}}